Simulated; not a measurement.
{"formula": "Sc2HfRh3Ge3", "space_group": "Amm2", "property": "optical response and colour of a metal", "method": {"name": "r²SCAN", "program": "dft", "known_error": "In our tests on 21 metals, its reflectance near 633 nm missed the measured one by 4 percentage points in the median, but by 19 to 28 in copper, TiN and AuAl₂, and in an earlier test by 38 in VN."}, "notes": ["The spectrum is that of independent particles, without local fields or spin–orbit coupling. The free electrons' damping isn't calculated, but taken as 0.1 eV. The transitions between bands are smeared by 0.1 eV, and their lifetimes, which would smooth peaks and dips, are left out.", "A reflectance is a flat surface's at normal incidence, and the colour is that of its mirror reflection in daylight. They and ε are means over polarisations. The film is free-standing and has that mean ε, and the sunlight is AM1.5G. The sphere is far smaller than the wavelength, and a value for a range is a mean over photon energy. The dip is the lowest clear local minimum from 390 to 750 nm, and its place is only rough.", "The lowest plasmon is taken as the first energy at which ε₁ rises through zero with an ε₂ under 2, or under 5 if that zero is sharp. The strongest peak of energy loss can lie far higher. Over 8 eV ε₁ often grazes zero, so the plasmon can be many eV wide, and another zero could have counted. Its energy hasn't been tested against measurement."], "values": {"unscreened_plasma_energy_of_free_electrons_eV": 3.89, "least_unscreened_plasma_energy_over_polarisations_eV": 1.84, "polarisation_of_plasmon_and_onset": "along a", "lowest_plasmon_eV": 17.72, "interband_onset_eV": null, "reflectance_percent": {"450 nm": 48, "550 nm": 45, "633 nm": 47, "650 nm": 47}, "permittivity_at_633_nm": {"ε1": 5.9, "ε2": 15}, "dip_in_reflectance": {"wavelength_nm": 520, "reflectance_percent": 45}, "interband_ε2": {"0.5 eV": 24, "0.75 eV": 19, "1 eV": 21, "1.25 eV": 22, "1.5 eV": 21, "2 eV": 14, "3 eV": 18, "5 eV": 9.1}, "colour_CIELAB": {"L*": 73, "a*": 2, "b*": -3, "C*": 3}, "sunlight_absorbed_by_an_opaque_piece_percent": 47, "daylight_through_a_10_nm_film_percent": 28, "width_of_hyperbolic_range_eV": 0.5, "absorption_of_a_small_sphere_in_water_um2_per_um3": {"400 to 700 nm": 13, "700 to 1350 nm": 5.7}, "mean_interband_ε2_from_800_to_2500_nm": 21}, "structure": {"cell": {"a": 3.863, "b": 11.476, "c": 6.643}, "sites": [["Sc", "4d", 0, 0.2111, 0], ["Hf", "2a", 0, 0, 0.3671], ["Rh", "2b", 0.5, 0, 0.0348], ["Rh", "4e", 0.5, 0.1209, 0.6637], ["Ge", "2a", 0, 0, 0.7906], ["Ge", "4e", 0.5, 0.1677, 0.288]], "relaxed_in": "r²SCAN", "starting_structure": "a calculated one from the Open Quantum Materials Database"}, "ground_state": {"method": "r²SCAN", "program": "dft", "energy_above_hull_meV_per_atom": 0, "magnetic_order": "none"}, "notes_on_the_results": {"notes": ["The free electrons' plasma energy is 3.89 eV (6.1 along a, 1.8 along b and 2.2 along c). The plasmon is given for light polarised along a, where the crystal conducts best. That polarisation's ε₁ first rises through zero at 2.21 eV, but with an ε₂ of 9.2 that is too damped to count as a plasmon. The lowest zero that is sharp, or has little loss, is the plasmon at 17.72 eV.", "Up to 8 eV, the mean ε₂ of the transitions between bands has local peaks of 24 at 1.4 eV and 20 at 2.8 eV. For light polarised along a, the ε₂ of the transitions between bands is already over 1 at 0.3 eV, the lowest energy that is looked at, so no onset is given. A clear window, in which it stays under 1 just above the plasmon, is looked for only where the plasmon lies under 5 eV.", "At 633 nm, by axis, ε is −2.4 + 12i along a, 11 + 15i along b and 9.6 + 17i along c. Depending on the polarisation, it reflects 50% along a, 44% along b and 46% along c, a contrast of 7 points by the unrounded values.", "The absorption of a small sphere of it in water has no strong, clear peak between 0.5 and 5 eV, but rises to 53 μm² per μm³ by 5 eV. The sphere's plasmon needs ε₁ near −3.5 and a small ε₂.", "From 0.58 eV to 1.08 eV the crystal is hyperbolic: ε₁ is negative for one polarisation and positive for another, and in both larger in size than ε₂. The loss matters least at 0.80 eV, where ε is −52 + 23i along a, 26 + 18i along b and 24 + 25i along c. Its lower end is set by the positive ε₁, and just beyond it ε is 18 + 18i along b. Its upper end is set by the positive ε₁, and just beyond it ε is 24 + 24i along b."]}, "run_times": {"this_property": ["r²SCAN single point with independent-particle optics (9 atoms, 384 k-points, 96-point k-mesh for the optics, 148 bands, k·p interpolation between the k-points): 1.7 min on 4 vCPUs (AMD EPYC)."]}}